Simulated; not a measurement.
{"step": "CH3CH(CH3)N* → CH3C(CH3)N* + H*", "face": "NiSi₂(111)", "about": "Part of a network of reactions for the thermal atomic layer deposition of NiSi2 on itself. The slab was cut from the crystal at rev-vdW-DF2's lattice (a = 5.437 Å), and is 10.9 Å thick, with its lowest 50% of atoms held and Si outermost. In rev-vdW-DF2 it had the lowest surface energy of 18 endings of 9 low-index faces that aren't polar, each in its smallest cell, at chemical potentials midway between those of the film's equilibria with its two neighbouring solids. In rev-vdW-DF2's tests of this slab with Cl, CO and an adatom, a finer k-mesh than the energies' moved an energy of adsorption by up to 0.02 eV (2.5%), a wider cell (where the site was the same) by 0.009 eV (1.1%), and more held layers by 0.01 eV (1.2%), where the percentages are of those energies' mean size.", "method": "Plane-wave PAW DFT in our DFT code. rev-vdW-DF2 made the structures and vibrations, from starts that learned potentials proposed, and r²SCAN+rVV10, optB88-vdW and RPBE are single points on those structures. optB88-vdW is close kin to rev-vdW-DF2, so their agreement shows little, and RPBE has no dispersion, so it binds large fragments too weakly. A star marks what is adsorbed. Each fragment is alone in its cell on a clean face, where a film that grows is crowded and rough. Energies are electronic, with no zero-point energy unless they say so. The slab is Ni36Si72, with its lowest 54 atoms held, in a cell of 1.15 nm² by 30 Å, with a dipole correction. Its k-mesh is 2×2 shifted for structures and 3×3 shifted for energies, which are extrapolated from a Gaussian smearing of 0.2 eV. Each energy had a search for lower electronic states. rev-vdW-DF2's also tested for a magnet, and the other methods have spin only where it found one. Wavenumbers are with the slab held still, so by the reduced mass the stretch of a bond to one of its atoms is too low, by up to about half where that atom is much the lighter. Reactants and products are each at their lowest found, and apart, from runs that aren't among those timed here. Atoms count as bonded within 1.22 times the sum of their covalent radii plus 0.1 Å, and hollows of different stacking aren't told apart.", "search": "The learned potential PET-MAD began 18 scans and 40 guesses with the bonds half made, and refined the lowest, which it also tried at 24 other places. Another learned potential climbed from 32 copies of the lowest tops. DFT tried 2 of the lowest paths, and a lower one may exist. Moves between sites and conformers are taken to be faster than the step. One calculator jumped between all these structures, which is the likely cause of any warning on its trajectory's energy.", "known_errors": ["Against 15 barriers of small molecules on Ru, Rh, Ir and NiAl, derived from measurements (three are those of functionals that match molecular beams, one of them RPBE), the mean absolute error was 0.41 eV (46% of the mean size) in rev-vdW-DF2, 0.50 (55%) in r²SCAN+rVV10, 0.35 (39%) in optB88-vdW and 0.16 (18%) in RPBE. On average rev-vdW-DF2 put the 7 from the gas 0.56 eV (77%) too low, the 5 splittings on the surface 0.29 eV (31%) too low and the 3 recombinations 0.28 eV (22%) too high. In rev-vdW-DF2, 29 differences between them of over 0.2 eV (0.87 on average) were 58% off, and 86% had the right sign. So rev-vdW-DF2 missed our pass mark (0.2 eV and 25%, with differences under 50% off and 85% right in sign). RPBE met it. Trends between faces are barely tested. No measured case had a halogen, a precursor or a large ligand, or was on Mo or a silicide.", "A random 162 steps were searched again on PET-MAD alone, about three times as hard and from another seed. In rev-vdW-DF2 its top was over 0.1 eV lower (about 14% of a typical barrier) in 24, and that much higher in 11. Only 10 of the lower ones were converged saddles that lead to the products, and those were at most 0.5 eV lower.", "As a test of the program alone, VASP made r²SCAN+rVV10 single points on the same structures for 1099 steps of smaller fragments without spin. Its barriers differed from our DFT code's by a mean 0.004 eV (0.6% of their mean size), and by at most 0.03."], "outcome": "The top is a saddle that was converged on DFT's forces, with a negative curvature along its mode. DFT relaxations from its two sides gave the structures before and after it. Those could stop at 0.05 eV/Å, so either may be a shelf and no true minimum.", "top_above_the_reactants_eV": {"rev-vdW-DF2": 0.57, "r²SCAN+rVV10": 0.45, "optB88-vdW": 0.59, "RPBE": 0.43, "range": "0.16 eV, 31% of their mean size (0.14 eV without RPBE)"}, "reaction_energy_eV": {"rev-vdW-DF2": -0.27, "r²SCAN+rVV10": -0.57, "optB88-vdW": -0.27, "RPBE": -0.58, "range": "0.31 eV, 73% of their mean size (0.30 eV without RPBE)", "signs": "agree"}, "rates": {"about": "By transition-state theory, at kT/h over the highest in free energy of the top and the two sides, with no tunnelling, diffusion or count of equivalent paths. Where two fragments meet, a constant is per site, and is to be multiplied by both coverages. The adsorbate's atoms vibrate harmonically on a rigid slab, with imaginary modes and those under 50 cm⁻¹ raised to that, which understates the entropy of what is loosely bound.", "°C": [200, 300, 400], "forward": {"rev-vdW-DF2_zero_point_change_to_the_top_eV": -0.19, "rev-vdW-DF2_prefactor_over_the_top_at_300_°C_per_s": "2.4e+13", "log10_rate_constant_per_s": {"rev-vdW-DF2": [9.3, 10.1, 10.6], "r²SCAN+rVV10": [10.6, 11.1, 11.5], "optB88-vdW": [9.0, 9.8, 10.5], "RPBE": [10.7, 11.3, 11.6], "range": [1.7, 1.5, 1.1], "range_without_RPBE": [1.6, 1.3, 1.0]}}, "backward": {"rev-vdW-DF2_zero_point_change_to_the_top_eV": -0.04, "rev-vdW-DF2_prefactor_over_the_top_at_300_°C_per_s": "7.3e+11", "log10_rate_constant_per_s": {"rev-vdW-DF2": [3.4, 4.9, 5.9], "r²SCAN+rVV10": [1.5, 3.3, 4.6], "optB88-vdW": [3.1, 4.6, 5.7], "RPBE": [1.5, 3.3, 4.6], "range": [1.9, 1.6, 1.3], "range_without_RPBE": [1.9, 1.6, 1.3]}}}, "in_rev-vdW-DF2": {"apart": {"CH3CH(CH3)N*": "N to 1 Ni and 2 Si", "CH3C(CH3)N*": "N to 1 Si", "H*": "H to 1 Si"}, "along_the_path": {"before": {"eV_against_the_top_on_the_structures_mesh": -0.44, "parting_C5–H6_Å": 1.11, "bonded": "N to 1 Ni and 1 Si"}, "top": {"eV_against_the_top_on_the_structures_mesh": 0.0, "parting_C5–H6_Å": 1.42, "bonded": "H to 1 Si; N to 1 Si"}, "after": {"eV_against_the_top_on_the_structures_mesh": -0.8, "parting_C5–H6_Å": 3.75, "bonded": "H to 1 Si; N to 1 Si"}}, "at_the_top": {"bonds_to_the_slab_Å": {"H6–Si(s)": [1.73], "N11–Si(s)": [1.67]}, "own_bonds_Å": {"C1–C5": 1.52, "C5–C7": 1.52, "C5–N11": 1.34}, "bader_charge_e": -1.19, "bader_charges_e": {"C1": 0.02, "C5": 0.53, "C7": 0.02, "N11": -1.57}, "work_function_eV": {"clean": 4.74, "with_it": 4.46}, "largest_move_of_a_slab_atom_Å": 0.17, "wavenumbers_cm-1": "822i 66 83 117 137 191 205 223 298 432 495 646 854 879 922 998 1023 1084 1162 1186 1332 1344 1402 1408 1415 1429 1458 2924 2928 2989 2992 3015 3018", "structure_Å": "C1 0.00 0.00 3.06; H2 -0.35 -0.78 2.37; H3 -0.67 0.00 3.94; H4 1.02 -0.24 3.41; C5 -0.06 1.38 2.41; H6 1.08 1.27 1.57; C7 0.44 2.51 3.30; H8 0.59 3.42 2.70; H9 -0.32 2.74 4.06; H10 1.38 2.25 3.80; N11 -1.11 1.68 1.63; Si(s) 1.95 1.27 0.07; Si(s) -1.76 1.31 0.14"}}, "run_times": ["a search for a fragment's poses with the learned potential PET-MAD (119 atoms): 813 s on 16 vCPUs (AMD EPYC).", "a search for a step's saddles with the learned potential PET-MAD (119 atoms): 2,077 s on 16 vCPUs (AMD EPYC).", "rev-vdW-DF2 search for a saddle and its ends in our DFT code, with the learned potential PET-MAD choosing the steps (119 atoms): 1,057 s on 16 vCPUs (AMD EPYC).", "rev-vdW-DF2 relaxation of a slab in our DFT code (108 atoms): 33 s on 16 vCPUs (AMD EPYC).", "rev-vdW-DF2 single point on a slab in our DFT code, with a search for lower electronic states, 3 runs (108 to 119 atoms): 26 to 335 s each on 16 vCPUs (AMD EPYC).", "r²SCAN+rVV10 single point on a slab in our DFT code, with a search for lower electronic states, 2 runs (108 to 119 atoms): 154 to 239 s each on 16 vCPUs (AMD EPYC).", "optB88-vdW single point on a slab in our DFT code, with a search for lower electronic states, 2 runs (108 to 119 atoms): 47 to 203 s each on 16 vCPUs (AMD EPYC).", "RPBE single point on a slab in our DFT code, with a search for lower electronic states, 2 runs (108 to 119 atoms): 34 to 51 s each on 16 vCPUs (AMD EPYC).", "searches for saddles and their ends with a learned potential, and not DFT (119 atoms): 16 s on one shared H100.", "rev-vdW-DF2 force constants of an adsorbate by finite differences in our DFT code, 2 runs (119 atoms): 668 to 1,666 s each on 16 vCPUs (AMD EPYC, Intel Xeon)."]}